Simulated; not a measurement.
{"formula": "HfTi2Ni4Sb4", "space_group": "I-42m", "property": "piezoelectric response", "method": {"name": "r²SCAN, from the Berry phases and stresses of strained cells, the Born charges and the vibrations at Γ, at 0 K", "program": "dft", "known_error": "In our tests of r²SCAN on three crystals like wurtzite, d₃₃ was 2 to 20% from the measured one, and a soft crystal's coefficients, or those whose electrons' and atoms' parts largely cancel, can be much further off."}, "notes": ["The coefficients are the independent ones of one domain, in Voigt's notation, with x along a and y in the plane of a and b. e is for a held strain, and d for a free crystal. Both change sign in the inverted crystal.", "The values leave out spin–orbit coupling."], "caution": "The crystal's structure or ground state is in some doubt; see the notes after the results.", "values": {"largest_longitudinal_e_C_per_m2": 0.29, "largest_longitudinal_d_pC_per_N": 2.1, "largest_shear_d_pC_per_N": 3.9, "size_of_hydrostatic_d_pC_per_N": 0.0, "largest_longitudinal_g_mV_m_per_N": 9.8, "largest_thickness_coupling_k2_percent": 0.2, "largest_shear_thickness_coupling_k2_percent": 0.5, "largest_clamped_film_e31f_C_per_m2": 0.29, "largest_harvesting_figure_GPa": 0.39, "e_C_per_m2": {"e14": -0.26, "e36": -0.23}, "d_pC_per_N": {"d14": -3.9, "d36": -3.1}, "elastic_constants_GPa": {"C11": 220, "C12": 79.9, "C13": 78.9, "C33": 204, "C44": 67.5, "C66": 75.0}}, "structure": {"cell": {"a": 5.94, "c": 11.722}, "sites": [["Hf", "2a", 0, 0, 0], ["Ti", "4d", 0, 0.5, 0.25], ["Ni", "8i", 0.2403, 0.2403, 0.1323], ["Sb", "4c", 0, 0.5, 0], ["Sb", "4e", 0, 0, 0.263]], "relaxed_in": "r²SCAN", "starting_structure": "a calculated one from the Open Quantum Materials Database"}, "ground_state": {"method": "r²SCAN", "program": "dft", "energy_above_hull_meV_per_atom": 6, "magnetic_order": "none"}, "notes_on_the_results": {"notes": ["The longitudinal e is largest in size along (x, y, z) = (0.58, 0.58, 0.58), at −0.29 C/m². Of that, −0.07 comes from the electrons with the atoms held, and −0.22 from the atoms' shifts, to which the vibration at 259 cm⁻¹ (66% Ni, 20% Ti and 10% Sb, by kinetic energy) gives −0.16.", "A plate's most nearly longitudinal thickness vibration has a coupling k² of up to 0.2%, with the plate's normal along (x, y, z) = (0.57, 0.57, 0.59). Along it, the static permittivity with the cell held is 24.1, and the stiffness against stretching is 217 GPa. A shear thickness vibration's k² is up to 0.5%, with the normal along the lattice's [110]. Its motion is along (x, y, z) = (0.00, 0.00, 1.00), with an e of 0.26 C/m² in size and a stiffness at zero field of 67.5 GPa. The static permittivity along that normal is 24.5.", "In a film that its substrate holds in the plane, the transverse coefficient e₃₁,f, which is the charge on its faces for a stretch in the plane, is up to 0.29 C/m² in size, with the film's normal along (x, y, z) = (0.41, 0.80, 0.43). With that normal, e₃₁,f is +0.29 C/m² for a stretch along (x, y, z) = (−0.70, −0.02, 0.71), against +0.07 for one across that. Of the +0.29, +0.07 comes from the electrons with the atoms held, and +0.22 from the atoms' shifts, to which the vibration at 259 cm⁻¹ (66% Ni, 20% Ti and 10% Sb, by kinetic energy) gives +0.21. The harvesting figure e₃₁,f²/ε is up to 0.39 GPa, with the normal along (x, y, z) = (0.41, 0.80, 0.44), where the film's relative permittivity is 24.3.", "In size, the largest longitudinal d is 2.1 pC/N, along (x, y, z) = (0.58, 0.58, 0.58). The largest voltage coefficient g of a plate with electrodes on its faces, which is d over the free crystal's permittivity, both along its normal, is 9.8 mV m/N, along (x, y, z) = (0.57, 0.57, 0.58). The largest shear coefficient of any cut is 3.9 pC/N in size, with the field along a, and the shear in the plane normal to the field. The crystal isn't polar, so an equal pressure on all sides gives no polarisation.", "The remaining notes are on the crystal's structure and ground state.", "Without spin–orbit coupling, a narrow gap in r²SCAN of a compound of Sb, Te, Hg or Tl can be too wide as well as too narrow."]}, "run_times": {"this_property": ["r²SCAN DFPT Γ-point phonons, permittivity and Born charges with their ground state (11 atoms, 147 k-points, further k-points of its own for the field's response): 73 s on 16 vCPUs (Intel Xeon).", "r²SCAN single point with Berry-phase polarisation, 5 runs (11 atoms, 6×6×6 k-mesh): 60 s to 2.2 min each on 4 vCPUs (Intel Xeon), summing to 8.4 min.", "Together these used 53 vCPU-minutes."]}}